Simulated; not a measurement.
{"material": "amorphous SiO₂/largely crystalline HfO₂ with an oxide layer of 75% Te and 25% Dy", "family": "dipole layers between amorphous silica and largely crystalline hafnia", "design": {"dopant": "Te", "codopant": "Dy", "share": 25}, "added_cations_1e14_per_cm2": {"Dy": 1.81, "Te": 5.44}, "method": "Learned potentials made this structure. NEP89 quenched the two films, and PET-MAD relaxed them, and then, with every mass set to 25 u, melted the middle of the stack at 5000 K, held it at 3200 K for 4.5 ps, cooled it to 1400 K in 9 ps and then to 100 K, and relaxed it. r²SCAN in our DFT code at 500 eV (PAW, Γ point, dipole correction) then relaxed it for up to 12 steps, towards 0.12 eV/Å. Atoms tagged 0 stayed where the potentials put them, and those tagged 2 moved as one body. The undoped stacks' and crystalline oxides' values were calculated beforehand in our DFT code, with the same PAW files. A threshold shift is the vacuum step of a blank, which is the same stack with a layer of HfO₂, less this stack's. The learned potential is poor for open 4f shells, so it melted Y in place of Dy, and only the DFT relaxation tells the two apart. There Dy is trivalent, with its 4f electrons held in the core, so their levels are left out of the gap.", "check_against_measurements": "This method missed its check: for six elements, differences between mean shifts were 0.32 V off, where 0.25 was allowed and predicting no change gives 0.44. That supports a large change's direction, and not its size. The other quantities are unchecked. Measured with Dy alone, in other stacks: about −0.25 V from a 1 nm cap, of which an unknown share reached the interface (Van Elshocht et al., Journal of Vacuum Science and Technology B 27, 209, 2009). No measured shift was compared for Te.", "limits": "There is no silicon channel, gate metal or fixed charge, and the layer was put at the interface by hand. The potentials have no explicit long-range electrostatics. PET-MAD's energies favour large dipoles more than r²SCAN's do, so it probably exaggerates differences between layers. The slab's free faces can set its gap. The melt's height is fixed by an assumed volume for each oxide, which the added thickness mostly repeats.", "note": "This is one small glass. Its step scatters from glass to glass by 0.6 to 1.2 V, depending on the layer, so only the mean of many is a prediction. A state's shares are as our DFT code divides it among the atoms, and another division would give other shares.", "caution": "Some of these results are doubtful; see the notes after them.", "zero_of_the_shifts": "The blank only adds HfO₂ to HfO₂, which should shift nothing, yet its vacuum step lies 0.26 ± 0.05 V from that of the stack with no layer, for an unknown cause. So the zero of these shifts is unsure by about that much, and those from the blank were mostly more negative than the measured ones.", "threshold_shift_of_all_cells_V": {"mean": -0.775, "standard_error": 0.076, "cells": 127, "mean_from_the_stack_with_no_layer": -0.503}, "r2SCAN": {"vacuum_step_hafnia_less_silica_eV": -0.548, "slab_gap_eV": 3.121, "highest_filled_state_shares": {"O": 0.95, "Si": 0.0, "Hf": 0.05, "Dy": 0.0, "Te": 0.0}, "lowest_empty_state_shares": {"O": 0.46, "Si": 0.01, "Hf": 0.06, "Dy": 0.0, "Te": 0.47}, "threshold_shift_V": -0.555, "largest_force_left_eV_per_angstrom": 0.116, "dopants": {"Dy": {"effective_coordination_number": 5.35, "oxygen_bond_angstrom": 2.252, "share_of_its_oxygens_on_Si": 0.25, "share_of_its_oxygens_on_Hf": 0.67}, "Te": {"effective_coordination_number": 3.25, "oxygen_bond_angstrom": 1.921, "share_of_its_oxygens_on_Si": 0.2, "share_of_its_oxygens_on_Hf": 0.75}}, "Si_O_Si_bridges": 43, "oxygens_on_one_Si": 10, "O_O_bonds": 0}, "structure_from_the_learned_potentials": {"cell_angstrom": [10.5, 10.5, 30.0], "elements": "O Si O Si O O Si Si O Si O Si O O O O Si O O O O Si Si O O O Si O O O O O Si O O O O Si O O O O Si O O Si Si Si O O O Si O O Si O O O O O O Si Si O O O O O Si Si Si Si O O O O O Hf O Hf O Hf O O O O Hf O O O Hf O O O Hf Hf O O O O O Hf O O O Hf O O O O O Hf Hf Hf Hf Hf Hf O O Hf O O O O Hf Hf O Hf O O Hf O Hf O O O O Hf Hf Hf O O O O O O O O Dy Te O Dy O O O Te O Te O Te Te O O O O O Te", "tags": "11000111100000111010100001100110101010001001010000001100100111111111110012121112111122121221121111122122122212211212212221221212222211112212121111111111111111111111111", "positions_angstrom": [[1.019, 9.709, 18.439], [7.213, 2.569, 13.395], [5.775, 4.204, 5.655], [0.482, 7.724, 6.299], [7.397, 4.171, 7.665], [2.902, 3.918, 10.117], [6.67, 1.288, 10.749], [2.061, 9.084, 12.496], [6.725, 4.134, 13.005], [7.151, 4.893, 6.218], [1.87, 5.605, 8.534], [2.647, 4.184, 8.544], [4.549, 8.046, 6.557], [10.038, 4.964, 7.53], [6.85, 2.533, 9.731], [6.283, 5.765, 11.096], [5.836, 6.89, 10.032], [0.224, 9.252, 5.754], [7.183, 7.858, 10.034], [6.677, 8.81, 7.669], [5.176, 1.298, 11.426], [1.114, 0.074, 6.207], [10.056, 5.0, 5.899], [2.691, 8.866, 8.46], [0.391, 0.531, 7.575], [3.21, 3.688, 12.792], [2.192, 3.66, 11.564], [0.072, 7.45, 7.874], [1.223, 1.496, 5.426], [10.094, 5.92, 9.992], [1.409, 2.257, 11.271], [8.544, 4.627, 5.395], [3.289, 8.59, 9.954], [0.797, 4.043, 5.419], [7.538, 1.696, 12.076], [3.434, 2.932, 5.71], [7.028, 10.407, 9.948], [5.918, 7.465, 7.188], [4.088, 4.281, 7.809], [10.306, 6.548, 5.417], [2.493, 7.883, 13.489], [8.363, 1.619, 7.76], [0.286, 5.98, 8.555], [9.565, 3.393, 10.842], [2.669, 10.062, 6.26], [7.21, 5.593, 12.423], [9.507, 0.617, 8.382], [7.537, 9.067, 9.015], [5.611, 6.534, 8.48], [2.092, 7.518, 6.247], [8.942, 9.605, 8.487], [4.738, 3.371, 6.613], [9.965, 1.425, 12.676], [9.89, 1.039, 9.923], [7.131, 2.637, 8.15], [1.788, 3.089, 7.672], [8.82, 5.526, 12.168], [5.706, 2.26, 7.383], [6.842, 6.506, 6.251], [4.64, 7.947, 15.0], [4.175, 9.864, 10.344], [10.306, 1.955, 11.196], [3.046, 7.834, 15.025], [4.314, 7.38, 10.37], [0.143, 3.284, 16.238], [0.54, 9.479, 12.947], [6.019, 4.764, 16.059], [2.025, 8.508, 10.979], [4.538, 10.374, 11.847], [9.997, 4.89, 11.234], [1.808, 2.898, 6.035], [3.081, 8.616, 6.894], [1.496, 7.942, 20.716], [1.971, 9.012, 24.601], [6.547, 10.15, 15.6], [5.472, 9.01, 24.597], [8.123, 5.926, 18.066], [0.327, 6.227, 20.198], [9.581, 7.962, 19.687], [3.722, 2.612, 24.164], [4.017, 2.748, 16.105], [3.45, 7.969, 20.787], [5.468, 10.483, 20.983], [0.174, 4.27, 19.053], [3.724, 4.082, 22.773], [7.224, 4.081, 22.782], [7.89, 0.418, 16.715], [1.98, 6.569, 24.546], [5.762, 4.558, 18.687], [0.221, 4.085, 22.785], [7.221, 2.608, 24.168], [6.702, 7.402, 19.718], [2.576, 6.396, 15.648], [8.971, 6.568, 24.553], [0.587, 9.786, 16.57], [5.522, 2.915, 17.684], [0.105, 8.138, 15.391], [8.409, 9.041, 13.846], [1.842, 5.135, 20.979], [1.975, 3.761, 24.593], [7.226, 1.356, 22.582], [6.391, 8.596, 14.324], [3.73, 6.61, 22.587], [0.214, 1.359, 22.587], [2.773, 2.359, 19.243], [5.474, 5.199, 23.07], [0.219, 9.33, 22.788], [7.225, 6.608, 22.591], [7.16, 7.548, 16.335], [3.72, 9.33, 22.781], [8.97, 3.759, 24.601], [8.002, 8.184, 18.462], [3.818, 0.644, 19.843], [3.723, 7.861, 24.174], [0.329, 9.645, 20.239], [0.221, 7.864, 24.181], [8.972, 5.2, 23.077], [2.056, 0.026, 20.934], [5.473, 1.316, 24.534], [7.222, 7.86, 24.178], [3.721, 1.355, 22.582], [8.064, 2.768, 19.922], [7.224, 9.328, 22.783], [5.473, 6.566, 24.547], [7.14, 0.917, 20.322], [0.22, 2.612, 24.171], [9.779, 0.731, 15.598], [5.473, 10.444, 23.064], [0.224, 6.611, 22.596], [8.97, 9.012, 24.605], [1.97, 10.448, 23.07], [5.469, 3.758, 24.594], [7.062, 5.502, 19.985], [7.283, 10.208, 18.637], [5.465, 2.057, 19.588], [9.03, 5.27, 20.825], [1.97, 1.32, 24.538], [8.97, 10.448, 23.071], [1.338, 2.986, 17.825], [1.975, 5.201, 23.071], [3.814, 9.217, 19.375], [8.968, 1.317, 24.544], [7.235, 2.223, 17.175], [9.022, 0.076, 20.853], [1.156, 6.649, 18.305], [8.512, 2.814, 14.405], [5.91, 2.164, 14.218], [5.513, 5.05, 21.087], [3.738, 4.236, 20.182], [3.681, 0.791, 15.987], [0.981, 4.781, 11.898], [4.704, 3.942, 14.293], [6.889, 6.668, 13.57], [5.562, 9.486, 12.726], [9.171, 9.391, 17.203], [9.924, 2.939, 20.29], [0.019, 1.745, 18.892], [7.656, 5.715, 16.203], [2.492, 9.139, 15.895], [9.942, 8.038, 13.66], [2.927, 6.47, 17.707], [3.702, 6.416, 19.643], [3.077, 10.354, 12.637], [4.463, 0.788, 17.688], [1.859, 1.138, 16.538], [2.838, 4.555, 17.888], [10.364, 2.259, 14.537]]}, "structure_after_r2SCAN": {"cell_angstrom": [10.5, 10.5, 30.0], "elements": "O Si O Si O O Si Si O Si O Si O O O O Si O O O O Si Si O O O Si O O O O O Si O O O O Si O O O O Si O O Si Si Si O O O Si O O Si O O O O O O Si Si O O O O O Si Si Si Si O O O O O Hf O Hf O Hf O O O O Hf O O O Hf O O O Hf Hf O O O O O Hf O O O Hf O O O O O Hf Hf Hf Hf Hf Hf O O Hf O O O O Hf Hf O Hf O O Hf O Hf O O O O Hf Hf Hf O O O O O O O O Dy Te O Dy O O O Te O Te O Te Te O O O O O Te", "tags": "11000111100000111010100001100110101010001001010000001100100111111111110012121112111122121221121111122122122212211212212221221212222211112212121111111111111111111111111", "positions_angstrom": [[0.921, 9.446, 18.221], [7.181, 2.471, 13.329], [5.775, 4.204, 5.655], [0.482, 7.724, 6.299], [7.397, 4.171, 7.665], [2.89, 3.892, 10.104], [6.63, 1.26, 10.72], [2.029, 9.024, 12.451], [6.66, 4.007, 12.895], [7.151, 4.893, 6.218], [1.87, 5.605, 8.534], [2.647, 4.184, 8.544], [4.549, 8.046, 6.557], [10.038, 4.964, 7.53], [6.824, 2.526, 9.725], [6.284, 5.717, 11.035], [5.836, 6.888, 10.028], [0.224, 9.252, 5.754], [7.187, 7.853, 10.035], [6.677, 8.81, 7.669], [5.15, 1.262, 11.422], [1.114, 0.074, 6.207], [10.056, 5.0, 5.899], [2.691, 8.866, 8.46], [0.391, 0.531, 7.575], [3.192, 3.604, 12.752], [2.176, 3.598, 11.537], [0.072, 7.45, 7.874], [1.223, 1.496, 5.426], [10.092, 5.898, 9.992], [1.416, 2.188, 11.239], [8.544, 4.627, 5.395], [3.278, 8.572, 9.942], [0.797, 4.043, 5.419], [7.542, 1.601, 12.021], [3.434, 2.932, 5.71], [6.991, 10.397, 9.906], [5.918, 7.465, 7.188], [4.088, 4.281, 7.809], [10.306, 6.548, 5.417], [2.432, 7.734, 13.332], [8.363, 1.619, 7.76], [0.286, 5.98, 8.555], [9.587, 3.327, 10.753], [2.669, 10.062, 6.26], [7.181, 5.463, 12.362], [9.507, 0.617, 8.382], [7.537, 9.067, 9.015], [5.611, 6.534, 8.48], [2.092, 7.518, 6.247], [8.942, 9.605, 8.487], [4.738, 3.371, 6.613], [9.938, 1.335, 12.609], [9.901, 0.97, 9.915], [7.131, 2.637, 8.15], [1.788, 3.089, 7.672], [8.794, 5.385, 12.137], [5.706, 2.26, 7.383], [6.842, 6.506, 6.251], [4.569, 7.773, 14.845], [4.152, 9.855, 10.317], [10.317, 1.899, 11.161], [2.975, 7.619, 14.869], [4.316, 7.376, 10.38], [-0.045, 3.11, 16.178], [0.524, 9.434, 12.939], [5.986, 4.626, 15.916], [1.982, 8.507, 10.916], [4.52, 10.326, 11.826], [9.992, 4.816, 11.193], [1.808, 2.898, 6.035], [3.081, 8.616, 6.894], [1.271, 7.726, 20.502], [1.745, 8.79, 24.407], [6.469, 9.975, 15.509], [5.245, 8.788, 24.403], [7.996, 5.697, 17.928], [0.084, 6.005, 20.029], [9.378, 7.779, 19.51], [3.496, 2.39, 23.969], [3.924, 2.53, 15.965], [3.219, 7.745, 20.608], [5.259, 10.234, 20.795], [-0.053, 3.958, 18.958], [3.498, 3.86, 22.578], [6.998, 3.858, 22.587], [7.806, 0.266, 16.599], [1.754, 6.347, 24.352], [5.554, 4.336, 18.518], [-0.005, 3.862, 22.59], [6.995, 2.386, 23.974], [6.508, 7.2, 19.502], [2.513, 6.159, 15.44], [8.745, 6.346, 24.358], [0.46, 9.573, 16.373], [5.391, 2.667, 17.577], [-0.071, 7.921, 15.188], [8.329, 8.937, 13.641], [1.616, 4.929, 20.789], [1.749, 3.538, 24.399], [6.999, 1.133, 22.388], [6.334, 8.44, 14.231], [3.504, 6.388, 22.393], [-0.012, 1.136, 22.392], [2.617, 2.138, 19.094], [5.248, 4.977, 22.875], [-0.007, 9.108, 22.593], [6.998, 6.386, 22.396], [7.118, 7.358, 16.188], [3.494, 9.108, 22.586], [8.743, 3.537, 24.407], [7.814, 8.002, 18.274], [3.624, 0.385, 19.668], [3.497, 7.639, 23.98], [0.138, 9.45, 19.996], [-0.005, 7.641, 23.987], [8.745, 4.978, 22.883], [1.858, -0.209, 20.739], [5.247, 1.094, 24.339], [6.996, 7.638, 23.983], [3.494, 1.133, 22.387], [7.871, 2.516, 19.736], [6.998, 9.105, 22.589], [5.247, 6.344, 24.353], [6.937, 0.683, 20.177], [-0.006, 2.39, 23.977], [9.677, 0.579, 15.436], [5.246, 10.222, 22.87], [-0.002, 6.389, 22.401], [8.743, 8.789, 24.411], [1.744, 10.225, 22.876], [5.243, 3.536, 24.4], [6.854, 5.312, 19.81], [7.133, 10.004, 18.464], [5.289, 1.815, 19.433], [8.791, 5.08, 20.657], [1.744, 1.098, 24.344], [8.744, 10.225, 22.877], [1.161, 2.762, 17.737], [1.748, 4.978, 22.877], [3.615, 8.97, 19.19], [8.742, 1.095, 24.35], [7.119, 2.051, 17.045], [8.818, -0.126, 20.676], [0.861, 6.362, 18.102], [8.49, 2.764, 14.294], [5.897, 2.032, 14.153], [5.291, 4.868, 20.894], [3.514, 4.05, 20.011], [3.533, 0.596, 15.836], [0.959, 4.702, 11.881], [4.662, 3.798, 14.26], [6.881, 6.52, 13.523], [5.538, 9.393, 12.652], [9.06, 9.216, 17.055], [9.71, 2.621, 20.172], [-0.127, 1.42, 18.811], [7.623, 5.526, 16.065], [2.364, 8.908, 15.725], [9.866, 7.959, 13.434], [2.645, 6.264, 17.549], [3.455, 6.204, 19.44], [3.066, 10.275, 12.632], [4.288, 0.537, 17.532], [1.721, 0.953, 16.375], [2.592, 4.349, 17.732], [10.304, 2.138, 14.463]]}, "notes_on_the_results": {"known_limit": "Where our DFT code holds a lanthanide's 4f shell in the core, it uses pslibrary's PAW files with an added f projector. That projector was set by agreement with VASP, so a repeat in VASP isn't wholly independent. "}, "run_times": ["melt and quench of 2 cells with the learned potential PET-MAD, 64 runs (167 atoms): 2,079 to 9,464 s each on 4 vCPUs (AMD EPYC, Intel Xeon).", "r²SCAN relaxation in our DFT code, 127 runs (167 atoms): 166 to 764 s each on 16 vCPUs (AMD EPYC, Intel Xeon).", "HSE06 single point in our DFT code, 4 runs (167 atoms): 463 to 773 s each on 16 vCPUs (AMD EPYC)."]}